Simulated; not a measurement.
{"formula": "Li2CuHgCl6", "space_group": "P1", "property": "refractive index and optical absorption", "method": {"name": "r²SCAN by independent particles, moved to HSE06's gap, without excitons, local fields, phonons or spin–orbit coupling", "program": "dft", "known_error": "We have no test on magnets, and in our tests on 54 other crystals with direct gaps over 1.2 eV, it missed the refractive index measured below the gap by 3% on average."}, "notes": ["The onsets share the error of HSE06's gap. In our tests on 44 magnetic insulators of 3d metals, HSE06 missed the measured gap, mostly an edge of absorption, by 0.7 eV on average, and was usually too wide.", "The remaining notes are on the crystal's structure and ground state.", "r²SCAN binds monovalent Cu in halides too weakly against divalent Cu and the metal, by 0.3 to 0.5 eV for each Cu atom in our tests against measurement. So it makes the real CuCl, CuBr and CuI unstable, and halides with less Cu too stable.", "r²SCAN can choose the wrong magnetic order, or give one to a crystal that really has none."], "caution": "Some of these results are doubtful; see the notes after them.", "values": {"refractive_index_at_long_wavelengths": 1.86, "electronic_permittivity": 3.46, "refractive_index_at_589_nm": 1.93, "refractive_index_at_589_nm_by_polarisation": {"at 50° from b": 1.82, "at 57° from a": 1.94, "at 39° from c": 2.02}, "birefringence_at_long_wavelengths": 0.157, "birefringence_at_589_nm": 0.198, "abbe_number": 12, "onset_of_direct_absorption_at_1_per_μm_eV": 2.79, "onset_above_band_gap_eV": 0.05, "onset_of_direct_absorption_at_10_per_μm_eV": 3.86, "direct_absorption_at_589_nm_per_μm": 0, "efficiency_of_an_ideal_solar_cell_0.5_μm_thick_by_direct_absorption_percent": 5.0}, "structure": {"cell": {"a": 6.225, "b": 6.476, "c": 6.717, "alpha": 68.93, "beta": 65.59, "gamma": 66.12}, "sites": [["Li", "1a", 0, 0, 0], ["Li", "1a", 0.4128, 0.5778, 0.5247], ["Cu", "1a", 0.6524, 0.7178, 0.9475], ["Hg", "1a", 0.1452, 0.2393, 0.4155], ["Cl", "1a", 0.276, 0.6622, 0.1789], ["Cl", "1a", 0.3483, 0.1766, 0.6776], ["Cl", "1a", 0.6028, 0.9184, 0.1923], ["Cl", "1a", 0.6947, 0.4997, 0.7262], ["Cl", "1a", 0.8889, 0.2999, 0.2061], ["Cl", "1a", 1.01, 0.8147, 0.7251]], "relaxed_in": "r²SCAN", "starting_structure": "a calculated one from the Alexandria database"}, "ground_state": {"method": "r²SCAN", "program": "dft", "energy_above_hull_meV_per_atom": 41, "magnetic_order": "antiferromagnetic"}, "notes_on_the_results": {"notes": ["Every transition is moved up by 1.54 eV, which makes the least direct gap 2.79 eV, as in HSE06. The band gap in HSE06 is 2.74 eV, and without phonons nothing is absorbed between the two.", "The transition across r²SCAN's least direct gap is weak: its Kane energy 2|p|²/m is 0.07 eV, as a mean over polarisations. No transition at that point up to 3.0 eV higher has a mean Kane energy of 1 eV.", "The polarisations' onsets lie close together: their spread, from where one reaches 1 per μm to where all do, is 0.04 eV.", "Up to 10 eV, the mean ε₂, smoothed by 0.1 eV, has peaks of 1.2 at 4.1 eV, 2.2 at 5.6 eV and 3.2 at 8.2 eV.", "Sunlight (AM1.5G) offers 3.6 mA/cm² above the band gap of 2.74 eV, of which a film 500 nm thick on a mirror, with no reflection at its front, absorbs 2.3. With only the radiative loss of a perfect absorber with that gap, a film's efficiency would be 5.0%. That is as uncertain as the absorption near the edge.", "The shift exceeds the gap that it corrects, so the strength of the absorption near the edge is uncertain. Where that absorption is strong, the index is uncertain too, even at long wavelengths. In a magnet one shift for all transitions is crude, and those within an ion's own shell, which colour many such crystals, are missing. If p, d or f levels of Hg form a band edge, spin–orbit coupling mixes them, which can brighten a weak or forbidden transition, though not one that parity forbids.", "The remaining notes are on the crystal's structure and ground state.", "The crystal's relaxation moved far from the starting structure.", "Without a U, the gap in r²SCAN of a compound with moments on an open d shell can be several times too narrow."]}, "run_times": {"this_property": ["HSE06 single point with band energies (20 atoms, 18 k-points, bands at 8 k-points, spin-polarised): 2.8 min on 16 vCPUs (Intel Xeon).", "r²SCAN single point with independent-particle optics (20 atoms, 108 k-points, 170 bands, k·p interpolation between the k-points, spin-polarised): 2.9 min on 16 vCPUs (Intel Xeon).", "r²SCAN single point with independent-particle optics (20 atoms, 108 k-points, 1 k-point for the optics, 29 empty bands, spin-polarised): 1.8 min on 16 vCPUs (Intel Xeon).", "Together these used 2.0 vCPU-hours."]}}